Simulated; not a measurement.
{"formula": "ZnTiWO6", "space_group": "P-31c", "property": "spin–orbit splittings at the band edges", "method": {"name": "r²SCAN with spin–orbit coupling", "program": "dft", "known_error": "In our tests on 11 semiconductors with no atom heavier than tellurium, r²SCAN's split-off energies were typically 5% under the measured ones (in Carrier and Wei, arXiv:cond-mat/0403409), while its gaps are usually too narrow, and its spin splittings have had only one test against measurement (Sakano et al., arXiv:1205.3005)."}, "notes": ["The bands, and so the gap, were made self-consistent with spin–orbit coupling, with no atom moved.", "The crystal has an inversion, which with time reversal keeps every level twofold, so no band's spins are split.", "Coordinates of k are in the reciprocal axes of the conventional cell.", "The remaining notes are on the crystal's structure and ground state.", "In a wide-gap oxide of Ti, V, Nb, Ta, Mo or W, the gap in r²SCAN is typically 0 to 15% below the measured edge of absorption, by our tests."], "values": {"r²SCAN_gap_without_the_coupling_eV": 3.04, "r²SCAN_gap_with_the_coupling_eV": 3.01, "valence_top_at": "near k = (0.21, 0.15, 0.1)", "conduction_bottom_at": "near k = (0.33, 0.33, 0.46)", "valence_spin_splitting_meV": 0, "valence_spin_splitting_coefficient_α_eV_Å": 0, "conduction_spin_splitting_meV": 0, "conduction_spin_splitting_coefficient_α_eV_Å": 0}, "structure": {"cell": {"a": 5.035, "c": 8.922}, "sites": [["Zn", "2b", 0, 0, 0], ["Ti", "2c", "1/3", "2/3", 0.25], ["W", "2d", "2/3", "1/3", 0.25], ["O", "12i", 0.0058, 0.3555, 0.6335]], "relaxed_in": "r²SCAN", "starting_structure": "a calculated one from the Alexandria database"}, "ground_state": {"method": "r²SCAN", "program": "dft", "energy_above_hull_meV_per_atom": 85, "magnetic_order": "none"}, "notes_on_the_results": {"notes": ["Without the coupling, neither edge is a threefold level that lies clear of the other bands, so no split-off energy is given."]}, "run_times": {"this_property": ["r²SCAN+SOC single point with band energies (18 atoms, 48 k-points, with a search for the band edges over many further k-points): 16 s on 16 vCPUs (AMD EPYC)."]}}